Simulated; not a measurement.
{"formula": "NaAg2AcF8", "space_group": "I422", "property": "orbital make-up of the electronic states", "method": {"name": "r²SCAN, with Löwdin's projections of the states", "program": "our DFT code", "known_error": "In our tests on 61 crystals, our DFT code and VASP agreed within 0.05 eV on a centre and 1 point on a share nine times in ten, but another choice of orbitals often changes a share by 10 to 60% of itself, and typically moves a centre by 0.1 eV, or by 0.3 for an early metal's d and 0.7 for a metal's p."}, "notes": ["Our DFT code projects the states on free atoms' orbitals, made orthogonal by Löwdin's method, and our own script averages over energy, so counts and shares are approximate.", "A shell's centre is the mean energy of the middle 80% of its filled states, over all its element's atoms, and its marks are the means around their 10% and 90% points. Its count includes its share of the bonds, so a formally empty shell has one too.", "What a shell has below the lowest energy that is counted, as in the 2s bands of N, O and F, is left out, so its count can be short.", "Energies are from the valence-band top, and states are counted down to −12 eV. A shell may have gaps between its marks, so its centre is a mean and needn't be a level. Weight in a distant band can pull a mark far out, and the centre too.", "The shares of the highest filled and the lowest empty state are means over any states that are degenerate with them. Those within 0.3 eV can differ, since a flatter band nearby can outweigh that state.", "The rest of the states lies in shells that aren't named, such as most elements' outer s, or in no orbital, as between the atoms. Most metals' empty p shells aren't projected on, so their neighbours' counts and shares take in part of that weight.", "The d shell of Ac is wide enough to take in part of the neighbours' states, so its weight in the filled states can be too high.", "The f shell of Ac is empty in the free atom, so its count is mixed in from other states, and its weight in the filled states depends much on the projection.", "The values leave out spin–orbit coupling.", "The remaining notes are on the crystal's structure and ground state.", "r²SCAN can choose the wrong magnetic order, or give one to a crystal that really has none."], "caution": "The crystal's structure or ground state is in some doubt; see the notes after the results.", "structure": {"cell": {"a": 5.693, "c": 11.228}, "sites": [["Na", "2a", 0, 0, 0], ["Ag", "4d", 0, 0.5, 0.25], ["Ac", "2b", 0, 0, 0.5], ["F", "16k", 0.192, 0.3136, 0.6218]], "relaxed_in": "r²SCAN", "starting_structure": "a calculated one, made by putting other elements into a structure from the Materials Project or the Crystallography Open Database and relaxing it with the learned potential PET-OMat"}, "values": {"filled_shells": {"Ag 4d": {"electrons_per_atom": 9.3, "centre_eV": -2.37, "lower_mark_eV": -4.6, "upper_mark_eV": -0.8}, "Ac 6d": {"electrons_per_atom": 0.8, "centre_eV": -3.52, "lower_mark_eV": -4.8, "upper_mark_eV": -1.8}, "Ac 5f": {"electrons_per_atom": 0.4, "centre_eV": -3.05, "lower_mark_eV": -4.5, "upper_mark_eV": -1.6}, "F 2p": {"electrons_per_atom": 5.6, "centre_eV": -2.89, "lower_mark_eV": -4.5, "upper_mark_eV": -1.3}}, "shares_within_0.3_eV_of_the_valence_band_top_percent": {"F 2p": 51, "Ag 4d": 45, "Ac 6d": 1, "the rest": 3}, "shares_within_0.3_eV_of_the_conduction_band_bottom_percent": {"Ag 4d": 58, "F 2p": 38, "Ac 6d": 1, "the rest": 3}, "shares_of_the_highest_filled_state_percent": {"F 2p": 52, "Ag 4d": 45, "the rest": 2}, "shares_of_the_lowest_empty_state_percent": {"Ag 4d": 59, "F 2p": 36, "Ac 6d": 1, "Ac 5f": 1, "the rest": 3}}, "ground_state": {"method": "r²SCAN", "program": "our DFT code", "energy_above_hull_meV_per_atom": 27, "magnetic_order": "antiferromagnetic"}, "notes_on_the_results": {"notes": ["The remaining notes are on the crystal's structure and ground state.", "Without a U, the gap in r²SCAN of a compound with moments on an open d shell can be several times too narrow."]}, "run_times": {"this_property": ["Our DFT code, r²SCAN single point with density of states (24 atoms, 75 k-points, 500-point k-mesh for the density of states, spin-polarised): 1.8 min on 16 vCPUs (Intel Xeon)."]}}